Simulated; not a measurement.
{"material": "amorphous La₂O₃", "defect": "interstitial K", "method": "These results are calculated by density functional theory, in the hybrid HSE06 unless a key names another functional. The film is modelled by 6 periodic cells, with no surface, which were chosen from 9 for a low energy and a wide gap. First the learned potential PET-MAD-S 1.6 quenched them from the melt at about 400 K/ps, with springs to keep hot anions from pairing. r²SCAN then aged each by keeping whichever of over 100 local disturbances lowered it, and r²SCAN+rVV10 relaxed it to zero stress. Plain r²SCAN then relaxed its atoms once more. Each site is a random hollow of a cell. The film only relaxes about the defect, and isn't melted or annealed with it, so an impurity that was there during growth may be bonded otherwise. The search can move the defect by a bond or more, and to another place at each charge. Our plane-wave PAW DFT code relaxed each charge at fixed volume and spin, first in r²SCAN (500 eV) from distorted starts and from the neighbouring charges' structures, and then in HSE06 (450 eV) from the best of those, at Γ. Spin–orbit coupling and zero-point motion are left out. Charged cells have Kumagai and Oba's correction, and vertical levels that of Gake et al., both in our own code, with the film's dielectric constants from perturbation theory in r²SCAN, at Γ in one to three of its cells.", "known_error": "In our tests, mostly on vacancies, H and main-group guests in oxides and nitrides, a site's thermodynamic level in HSE06 moved by 0.05 eV in VASP at the same structures (root mean square), by 0.2 in a cell four times as large, and by 0.2 with 60% more starts, which moved a mean of six sites by 0.1. Most hardly moved, and a few by 1 eV or more. Those starts moved HSE06's vertical levels by 0.4 eV, and formation energies in both HSE06 and r²SCAN by 0.2, apart from two sites in Si₃N₄. Where we compared them, HSE06's gaps of such cells lay from about 1.5 eV under measured ones (SiO₂ and AlN) to about 1 over (Nb₂O₅), so whether a level near an edge is in a real film's gap isn't settled.", "check_against_measurements": "In HSE06, eleven vertical levels in amorphous oxides were 0.9 eV from measured absorption, photoemission and detrapping energies (root mean square), which misses our bar of 0.6, though an absorption also has the attraction that these leave out. The error in a change was 1.2 eV, against 2.1 for predicting none. HSE06's thermodynamic levels in two silicate glasses failed against redox potentials in melts: under 80% of pairs were in order, and changes were worse than predicting none. A melt compensates each charge and these cells don't, and the errors follow the defect's charge, by about 1 eV for each unit.", "definitions": "A level is the Fermi level at which two relaxed charges are equal in energy, whatever barrier lies between them. A vertical level keeps the atoms of its first charge, and has no attraction between electron and hole. Each method's edges are its own highest filled and lowest empty levels of the same cell with nothing added. They can be tail states, and they and the film's own traps can lie on the miscoordinated atoms that a fast quench leaves. U is the level at which a charge gains an electron less that at which it loses one. It is given only at sites where every carrier is on or beside the defect, and the spin on the K changes in both steps with no bond between anions made or broken, so its mean needn't be the difference of the mean levels. A carrier counts as spread if under about half of it lies in a sphere of 15 atoms' volume. So small a cell can't hold a shallow, hydrogen-like state. A state with no unpaired electron is spin-restricted. Each method has its own state of each charge, which is the lowest that it found, except that one with a spread carrier has to be 0.7 eV lower to count, and one with a carrier trapped elsewhere 0.5 eV. Charges that weren't tried can be lower, as the film itself can trap further carriers. A bond is any contact within 0.45 Å of the covalent radii's sum that no third atom bridges at over 80°. Formation energies have the Fermi level at the method's own valence edge, and exchange atoms with bcc K. They leave out what the glass itself gained, where undoing the defect shows a gain. If the K held all the change, its formal valence would be the charge. An atom's spin or share is that in its Voronoi cell.", "charges_tried": ["+1", "0"], "site": "3 of 6", "place_angstrom": [4.23, 10.52, 7.25], "the_host_cells_atoms_by_number_of_bonds_in_r2scan": {"La": {"5": 4, "6": 26, "7": 11, "8": 1}, "O": {"3": 3, "4": 49, "5": 10, "6": 1}}, "structure_before_relaxing_made_from_the_r2scan_host": {"lattice_angstrom": [[12.016, 0.162, -0.108], [0.164, 12.496, -0.089], [-0.107, -0.09, 12.37]], "positions_angstrom": {"La1": [8.09, 1.04, 2.44], "La2": [10.42, 8.41, 5.29], "La3": [-0.1, 2.39, 2.33], "La4": [3.98, 11.62, 10.92], "La5": [6.99, 3.82, 8.95], "La6": [6.84, 1.63, 11.67], "La7": [10.46, 0.33, 5.22], "La8": [6.87, 6.96, 11.58], "La9": [8.24, 8.17, 2.29], "La10": [6.95, 2.65, 5.37], "La11": [9.88, 7.03, 9.17], "La12": [1.73, 8.96, 7.64], "La13": [0.61, 5.46, 6.5], "La14": [4.09, 5.59, 7.23], "La15": [5.44, 10.59, 2.0], "La16": [4.31, 4.54, 11.42], "La17": [10.5, 10.83, 1.85], "La18": [5.06, 8.24, 4.88], "La19": [2.74, 5.06, 3.24], "La20": [1.53, 2.1, 5.25], "La21": [10.28, 0.56, 11.14], "La22": [1.36, 2.12, 11.33], "La23": [0.82, 9.83, 11.17], "La24": [10.09, 4.97, 3.71], "La25": [1.81, 8.53, 3.94], "La26": [10.39, 3.1, 8.25], "La27": [7.29, 0.26, 8.06], "La28": [10.23, 10.38, 8.37], "La29": [7.69, 10.49, 11.68], "La30": [0.91, -0.04, 8.38], "La31": [6.61, 9.13, 8.41], "La32": [4.17, 1.62, 1.96], "La33": [3.94, 2.12, 8.11], "La34": [3.46, 7.8, 0.71], "La35": [1.84, 11.6, 1.88], "La36": [6.62, 4.45, 1.97], "La37": [7.77, 6.21, 6.21], "La38": [7.89, 10.69, 4.97], "La39": [4.38, 11.75, 5.57], "La40": [9.56, 4.2, 12.11], "La41": [11.58, 7.22, 1.03], "La42": [1.01, 6.06, 10.17], "O43": [9.82, 9.05, 0.65], "O44": [1.26, 7.61, 11.94], "O45": [11.86, 8.51, 9.18], "O46": [8.92, 2.59, 10.29], "O47": [5.72, 7.41, 7.06], "O48": [6.34, 10.86, 6.94], "O49": [0.58, 9.56, 2.28], "O50": [10.22, 6.06, 5.81], "O51": [6.15, 2.35, 3.12], "O52": [3.91, 8.79, 2.81], "O53": [0.32, 0.38, 3.64], "O54": [2.62, 3.73, 6.58], "O55": [11.26, 2.4, 12.38], "O56": [11.62, 11.53, 9.78], "O57": [3.37, 6.47, 4.98], "O58": [8.02, 0.51, 4.67], "O59": [4.53, 4.22, 9.1], "O60": [2.13, 6.62, 8.14], "O61": [2.72, 0.95, 9.76], "O62": [5.93, 1.59, 9.54], "O63": [8.09, 8.43, 10.17], "O64": [5.25, 2.86, 0.33], "O65": [6.81, 4.64, 11.18], "O66": [5.87, 10.48, 10.16], "O67": [5.72, 10.38, 4.26], "O68": [11.59, 5.16, 8.44], "O69": [8.32, 2.35, 7.31], "O70": [7.88, 10.73, 2.4], "O71": [11.08, 4.86, 1.6], "O72": [0.34, 4.13, 4.52], "O73": [11.8, 1.82, 9.55], "O74": [8.12, 6.11, 1.14], "O75": [1.67, 6.81, 2.33], "O76": [3.26, 9.58, 5.79], "O77": [7.74, 4.77, 4.2], "O78": [6.17, 4.46, 6.73], "O79": [0.59, 7.74, 5.82], "O80": [8.89, 12.37, 12.69], "O81": [10.71, 6.13, 11.22], "O82": [5.46, 1.21, 6.56], "O83": [3.86, 12.18, 3.16], "O84": [8.54, 5.4, 8.36], "O85": [1.99, 4.29, 11.29], "O86": [2.57, 0.61, 6.73], "O87": [9.27, 11.73, 6.82], "O88": [14.35, 10.63, 9.37], "O89": [2.57, 0.74, 0.43], "O90": [5.75, -0.14, 0.42], "O91": [3.02, 10.16, 12.54], "O92": [4.43, 5.47, 1.65], "O93": [7.6, 8.12, 4.58], "O94": [12.02, 11.83, 0.25], "O95": [8.65, 11.66, 9.81], "O96": [4.6, 6.82, 11.29], "O97": [10.21, 10.54, 4.2], "O98": [9.96, 2.22, 3.42], "O99": [6.44, 8.77, 0.72], "O100": [10.35, 7.37, 3.17], "O101": [0.09, 10.6, 7.09], "O102": [2.34, 2.74, 2.95], "O103": [8.15, 2.97, 0.99], "O104": [11.69, 1.76, 6.62], "O105": [8.92, 8.48, 7.31], "K106": [4.23, 10.52, 7.25]}}, "gap_in_hse06_ev": 4.67, "gap_in_r2scan_ev": 3.67, "levels": [{"charges": "+1/0", "above_valence_edge_in_hse06_ev": 4.06, "below_conduction_edge_in_hse06_ev": 0.6, "above_valence_edge_in_r2scan_ev": 3.28, "notes_on_hse06": ["Here a carrier lies mainly on the film's atoms beyond the defect's first neighbours at charge 0, in a trap that the film has anyway or that the defect made."]}], "states_in_hse06": [{"charge": "+1", "unpaired_electrons": 0, "lowest_of_the_charges_tried_at_fermi_levels": "below 4.06 eV", "formation_energy_in_r2scan_ev": -1.84, "correction_included_in_hse06_ev": 0.17, "bonds_of_the_added_K": "O at 2.53, O at 2.54, O at 2.60, O at 2.81, O at 2.93, O at 3.04 Å", "other_minima": [{"uncorrected_energy_over_this_in_hse06_ev": 0.13, "unpaired_electrons": 0}], "unpaired_electrons_tried_in_either_method": [0], "starts": {"HSE06": 2, "r²SCAN": 9}, "largest_force_ev_per_angstrom": 0.014, "relaxed_positions_of_atoms_that_moved_over_0.15_angstrom": {"La4": [3.98, 11.63, 11.11], "La18": [5.05, 8.4, 4.95], "La31": [6.81, 8.99, 8.4], "La39": [4.28, 11.97, 5.22], "O43": [9.92, 8.96, 0.77], "O48": [6.58, 10.78, 7.02], "O49": [0.6, 9.62, 2.43], "O63": [8.27, 8.6, 10.22], "O67": [5.73, 10.53, 4.25], "O68": [11.43, 5.12, 8.47], "O69": [8.31, 2.53, 7.31], "O76": [3.27, 9.78, 5.83], "O83": [3.89, 12.21, 2.98], "O84": [7.93, 6.04, 8.59], "O87": [9.37, 11.9, 6.84], "O95": [8.64, 11.82, 9.8], "K106": [4.29, 11.09, 8.09]}}, {"charge": "0", "unpaired_electrons": 1, "carriers": "some trapped elsewhere in the film", "lowest_of_the_charges_tried_at_fermi_levels": "above 4.06 eV", "formation_energy_in_r2scan_ev": 1.44, "bonds_of_the_added_K": "O at 2.56, O at 2.57, O at 2.61, O at 2.80, O at 2.93, O at 3.09 Å", "atoms_with_most_spin": [{"atom": "La20", "spin": 0.14, "from_the_added_atom_angstrom": 5.3, "bonds": "O at 2.34, O at 2.39, O at 2.40, O at 2.43, O at 2.63, O at 2.67 Å"}, {"atom": "La39", "spin": 0.1, "from_the_added_atom_angstrom": 3.0, "bonds": "O at 2.27, O at 2.31, O at 2.37, O at 2.43, O at 2.55 Å"}], "unpaired_electrons_tried_in_either_method": [1], "starts": {"HSE06": 3, "r²SCAN": 15}, "largest_force_ev_per_angstrom": 0.03, "relaxed_positions_of_atoms_that_moved_over_0.15_angstrom": {"La4": [3.98, 11.62, 11.1], "La10": [6.79, 2.67, 5.31], "La18": [5.03, 8.44, 4.97], "La31": [6.82, 8.94, 8.43], "La32": [4.1, 1.77, 1.99], "La39": [4.23, 12.07, 5.18], "O43": [9.92, 8.94, 0.79], "O48": [6.69, 10.72, 7.08], "O49": [0.6, 9.62, 2.43], "O50": [10.08, 6.04, 5.88], "O51": [6.23, 2.28, 3.0], "O54": [2.45, 3.81, 6.72], "O63": [8.28, 8.58, 10.25], "O67": [5.72, 10.59, 4.29], "O68": [11.4, 5.13, 8.48], "O69": [8.28, 2.54, 7.29], "O76": [3.24, 9.8, 5.82], "O82": [5.45, 1.05, 6.61], "O83": [3.89, 12.18, 2.9], "O84": [7.9, 6.05, 8.6], "O87": [9.41, 11.95, 6.85], "O90": [5.8, -0.25, 0.27], "O102": [2.2, 2.9, 2.79], "K106": [4.34, 11.1, 8.04]}}]}